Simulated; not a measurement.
{"formula": "Cr6C2N", "space_group": "P-31m", "property": "surface energy and work function", "of": {"face": "(0 0 0 1)", "terminations": ["N, with 2 Cr at 1.06 Å beneath it as cut", "2 Cr, with Cr at 0.11 Å beneath it as cut"]}, "method": {"name": "r²SCAN on a slab", "program": "dft", "known_error": "In our r²SCAN tests on four faces of Fe and Ni, work functions were 0.25 to 1.0 eV too low, and Fe's mean surface energy matched measurement; other magnets' are untested."}, "notes": ["The slab was started in the crystal's magnetic order, and no other was tried at the face.", "The surface stress is rough: in our test on one face of a metal, it went from 0.8 to 1.9 N/m with the mesh and the thickness.", "The moments are sizes, for each element's outermost atoms, however deep those lie. Each is within a sphere whose radius is about 0.4 of its atom's shortest bond, so a change in that bond at the face changes the value by that alone.", "The cut breaks 43.4 Cr–Cr (2.61 to 2.92 Å) and 14.5 Cr–N (1.97 to 1.98 Å) bonds per nm², for the two new faces together.", "The slab's two sides differ, so its energy and stress are their means, and any pair of numbers is in the order of the terminations.", "The slab is bare and stoichiometric. A learned potential (PET-OMat) chose its cut and starting positions, from which r²SCAN relaxed it, with its middle held. A reconstruction may have been missed, and no other thickness was tried.", "The remaining notes are on the crystal's structure and ground state.", "r²SCAN can give a metal moments that are too large, or that the real one lacks, and can choose the wrong order.", "r²SCAN puts the magnetic metals Cr, Fe and Co too low in energy beside many of their compounds, so this crystal's energy above the hull may be too high."], "caution": "The crystal's structure or ground state is in some doubt; see the notes after the results.", "values": {"mean_surface_energy_J_per_m2": 2.42, "work_function_eV": [5.01, 4.9], "mean_tensile_surface_stress_averaged_over_directions_N_per_m": -1.6, "outer_atoms_move_out_from_slab_middle_A": [{"N": -0.19}, {"Cr": 0.01}], "moment_within_spheres_of_topmost_atoms_μB": [{"Cr": 1.67}, {"Cr": 2.55}], "their_moment_within_spheres_in_the_crystal_μB": [{"Cr": 1.67}, {"Cr": 1.67}]}, "structure": {"cell": {"a": 4.893, "c": 4.455}, "sites": [["Cr", "6k", 0.3358, 0, 0.2548], ["C", "2c", "1/3", "2/3", 0], ["N", "1b", 0, 0, 0.5]], "relaxed_in": "r²SCAN", "starting_structure": "a calculated one, made by putting other elements into a structure from the Materials Project or the Crystallography Open Database and relaxing it with the learned potential PET-OMat", "slab": {"atoms": 54, "thickness_A": 13.4, "surface_cell": {"a": 4.94, "b": 8.4, "gamma": 90.0}}}, "ground_state": {"method": "r²SCAN", "program": "dft", "energy_above_hull_meV_per_atom": 76, "magnetic_order": "antiferromagnetic"}, "notes_on_the_results": {"notes": ["Another cut of this face gives 2.42 J/m².", "The remaining notes are on the crystal's structure and ground state.", "In its magnetic order, a distortion strains the crystal by up to 1.1% and shifts atoms by up to 0.09 Å, which is averaged out in the structure that is given."]}, "run_times": {"this_property": ["The learned potential PET-OMat, first guess at the structure, which DFT may not use (18 atoms): 12 s on 4 vCPUs (Intel Xeon).", "The learned potential PET-OMat, screening and relaxations of candidate slabs, 5 runs: from 46 s (at most 96 atoms, 1 face) to 4.3 min (at most 96 atoms, 10 faces) on 16 vCPUs (AMD EPYC), summing to 8.8 min.", "r²SCAN relaxation in a fixed cell, 5 runs (spin-polarised, cell with vacuum): from 2.2 min (54 atoms, 40 k-points, 8 steps) to 5.0 min (54 atoms, 40 k-points, 9 steps) on 16 vCPUs, summing to 17 min.", "r²SCAN single point, 9 runs (spin-polarised): from 39 s (18 atoms, 1,155 k-points) to 11 min (54 atoms, 77 k-points, cell with vacuum) on 16 vCPUs, summing to 30 min.", "Together these used 15 vCPU-hours.", "These runs were for 5 cuts of its faces together."]}}